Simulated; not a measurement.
{"material": "Cu(001) on TaN-ended Ta₂N(−12−11) (ε-Fe₂N structure)", "family": "metal films on conducting carbides and nitrides", "design": {"metal": "Cu(001)", "substrate": "Ta2N(-12-11):TaN"}, "interface": "Cu(001) on TaN-ended Ta₂N(−12−11) (ε-Fe₂N structure)", "metal_structure": "fcc", "model": "A clean film on a clean face, at 0 K. It is strained to a common cell with at least six of its atoms to a layer, and never to a smaller one or a multiple of that, even where the two lattices match, so it usually meets the face at many different sites. The work of adhesion is the work to part them, or twice the metal's surface energy if that is less. The contact angle follows from it by the Young–Dupré equation.", "method": "r²SCAN+rVV10 with PAW at 450 eV, in the DFT code. The learned potential PET-MAD searched for the face's reconstruction and the film's placing, and DFT relaxed the lowest that it found, with the ceramic's lower half held and the film's outer layers rigid. There is no dipole correction. Each material's crystal and surface energy, and an insulator's band edges, were calculated once beforehand, and aren't among this design's timed runs.", "check_against_measurements": {"summary": "The work of adhesion was compared with published wetting, mostly read at second hand (Samsonov 1980, Xiao 1996, Nicholas 1998, Frage 2002, and others). Nearly all is of liquid drops, whose works were divided by 0.78, the median ratio of the liquids' measured tensions to the calculated surface energies. Only six pairs on these crystals were scored, too few for a verdict. Changes between Ag, Cu, Co and Ni on TiN were 0.89 J/m² off, against 1.68 for predicting none. The one change of substrate was 2.7 J/m² off, against a single doubtful angle for Co on ZrN, so the least change is supported only for a change of metal. On TiN and TiC, Ag, Cu, Co and Sn came out 0.5 to 1.2 J/m² too high. Pairs that reacted in the laboratory or were disputed were left out, though some are allowed here, such as Co on TiC. The angle was not scored, and the height is unchecked. Those six are all on the rock salt structure. Two that were found later, Cu on Mo₂C and Ag on Ti₂SnC, were missed by 0.1 and 0.2 J/m². The second was calculated to wet fully, so its value is just twice silver's surface energy. The other structures are unchecked, as are films of Sb, Bi and compounds.", "properties": {"work of adhesion": {"bar": "missed, with an error in a change of 1.30 J/m² where at most 0.45 was allowed, on 4 independent changes where 8 were needed", "least_change_taken_as_resolved": "1.5 J/m²"}}}, "warnings": ["This face's ending names its highest atoms, or an ionic crystal's highest cation, which needn't make up its whole outer plane."], "work_of_adhesion_J_per_m2": 3.35, "work_to_part_J_per_m2": 3.35, "work_to_part_before_sides_relax_J_per_m2": 3.84, "work_to_part_by_PET_MAD_J_per_m2": 2.93, "given_back_as_sides_relax_J_per_m2": {"film": 0.23, "ceramic": 0.26}, "contact_angle_degrees": 49, "metal_surface_energy_J_per_m2": 2.02, "ceramic_surface_energy_mean_of_both_faces_J_per_m2": 2.78, "first_layer_above_highest_ceramic_atom_angstrom": 2.08, "first_layer_to_nearest_ceramic_atom": {"Cu–Ta": {"least_angstrom": 2.51, "mean_angstrom": 2.65, "film_atoms": 16, "film_atoms_near_the_least": 15, "near_means_within_angstrom": 0.35}, "Cu–N": {"least_angstrom": 2.11, "mean_angstrom": 3.08, "film_atoms": 16, "film_atoms_near_the_least": 3, "near_means_within_angstrom": 0.35}}, "in_the_top_angstrom_of_a_cell_of_the_bare_face": "2 N and 6 Ta", "area_angstrom2": 102.1, "film_principal_strains": [0.0322, -0.0247], "angle_as_laid_between_film_shortest_in_plane_bond_and_face_shortest_repeat_degrees": 32.6, "k_mesh": [4, 2, 1], "crystals": ["Ta₂N is indexed in P-31m, with a = 5.279 Å, c = 4.921 Å, as DFT relaxed it. It started from the Materials Project's entry mp-1079438, which PET-MAD relaxed first."], "structure_relaxed_by_PET_MAD": {"cell_angstrom": [[7.217, 0.0, 0.0], [-2.849, 14.149, 0.0], [0.0, 0.0, 26.663]], "elements": ["Ta", "Ta", "Ta", "Ta", "Ta", "Ta", "N", "N", "N", "N", "Ta", "Ta", "Ta", "Ta", "Ta", "Ta", "N", "N", "Ta", "Ta", "Ta", "Ta", "Ta", "Ta", "N", "N", "N", "N", "Ta", "Ta", "Ta", "Ta", "Ta", "Ta", "N", "N", "Ta", "Ta", "Ta", "Ta", "Ta", "Ta", "N", "N", "N", "N", "Ta", "Ta", "Ta", "Ta", "Ta", "Ta", "N", "N", "Ta", "Ta", "Ta", "Ta", "Ta", "Ta", "N", "N", "N", "N", "Ta", "Ta", "Ta", "Ta", "Ta", "Ta", "N", "N", "Cu", "Cu", "Cu", "Cu", "Cu", "Cu", "Cu", "Cu", "Cu", "Cu", "Cu", "Cu", "Cu", "Cu", "Cu", "Cu", "Cu", "Cu", "Cu", "Cu", "Cu", "Cu", "Cu", "Cu", "Cu", "Cu", "Cu", "Cu", "Cu", "Cu", "Cu", "Cu", "Cu", "Cu", "Cu", "Cu", "Cu", "Cu", "Cu", "Cu", "Cu", "Cu", "Cu", "Cu", "Cu", "Cu", "Cu", "Cu", "Cu", "Cu", "Cu", "Cu", "Cu", "Cu", "Cu", "Cu", "Cu", "Cu", "Cu", "Cu", "Cu", "Cu", "Cu", "Cu"], "positions_angstrom": [[-0.871, 12.637, 13.598], [0.469, 5.421, 13.562], [4.461, 10.299, 13.624], [5.76, 3.178, 13.635], [2.374, 7.714, 13.572], [3.8, 0.857, 13.633], [4.228, 12.361, 13.393], [5.606, 5.26, 13.468], [0.316, 7.526, 13.455], [1.72, 0.572, 13.418], [0.094, 9.663, 13.346], [1.505, 2.716, 13.333], [2.059, 12.166, 13.374], [3.495, 5.095, 13.344], [5.42, 7.373, 13.33], [6.843, 0.331, 13.261], [3.907, 8.624, 12.406], [5.339, 1.548, 12.324], [2.408, 9.843, 11.385], [3.838, 2.774, 11.329], [4.322, 12.209, 11.276], [5.738, 5.121, 11.265], [0.461, 7.5, 11.265], [1.908, 0.445, 11.263], [0.265, 9.636, 11.182], [1.692, 2.575, 11.177], [2.191, 11.983, 11.209], [3.609, 4.914, 11.177], [2.002, 14.127, 10.967], [3.44, 7.064, 10.963], [-1.882, 9.384, 10.974], [-0.447, 2.324, 10.954], [0.069, 11.76, 10.991], [1.492, 4.698, 10.964], [-1.408, 12.974, 9.958], [0.006, 5.896, 9.951], [5.746, 7.113, 8.975], [7.17, 0.038, 8.975], [0.46, 9.472, 8.974], [1.884, 2.397, 8.974], [2.39, 11.829, 8.974], [3.814, 4.754, 8.974], [2.184, 13.968, 8.788], [3.608, 6.893, 8.788], [-1.678, 9.251, 8.788], [-0.253, 2.177, 8.788], [-1.838, 11.378, 8.619], [-0.414, 4.303, 8.619], [0.067, 13.706, 8.619], [1.492, 6.631, 8.619], [3.411, 9.024, 8.574], [4.836, 1.95, 8.574], [1.892, 10.266, 7.622], [3.317, 3.191, 7.622], [0.38, 11.506, 6.736], [1.805, 4.431, 6.736], [2.372, 13.814, 6.606], [3.796, 6.739, 6.606], [-1.487, 9.098, 6.606], [-0.062, 2.023, 6.606], [-1.685, 11.241, 6.297], [-0.261, 4.166, 6.297], [0.232, 13.583, 6.298], [1.656, 6.509, 6.298], [1.37, 8.58, 6.499], [2.795, 1.505, 6.499], [3.445, 11.113, 6.504], [4.869, 4.039, 6.504], [-1.95, 13.413, 6.347], [-0.525, 6.339, 6.347], [5.266, 7.505, 5.5], [6.69, 0.43, 5.5], [0.218, 3.421, 15.674], [3.592, 3.236, 15.413], [2.097, 5.263, 15.642], [0.334, 7.154, 15.72], [5.56, 5.232, 15.678], [3.909, 7.14, 15.666], [2.147, 9.038, 15.728], [0.517, 10.882, 15.584], [-1.394, 12.212, 16.052], [-1.424, 8.926, 15.668], [4.026, 10.524, 16.091], [2.485, 12.307, 15.96], [0.624, 13.739, 15.825], [1.81, 1.493, 15.765], [4.248, 14.03, 15.955], [5.414, 1.546, 15.697], [0.007, 1.739, 17.571], [3.598, 1.666, 17.499], [1.946, 3.47, 17.51], [0.192, 5.225, 17.466], [5.469, 3.44, 17.442], [3.814, 5.234, 17.499], [2.081, 7.0, 17.504], [0.383, 8.787, 17.544], [-1.317, 10.457, 17.66], [5.723, 7.006, 17.492], [3.959, 8.686, 17.618], [2.206, 10.517, 17.677], [0.542, 12.257, 17.696], [-1.133, 14.07, 17.644], [4.145, 12.306, 17.747], [2.433, 14.096, 17.639], [0.083, 3.449, 19.383], [3.691, 3.449, 19.383], [1.982, 5.218, 19.383], [0.272, 6.986, 19.383], [5.59, 5.218, 19.383], [3.881, 6.986, 19.383], [2.172, 8.755, 19.383], [0.462, 10.524, 19.383], [-1.247, 12.292, 19.383], [-1.437, 8.755, 19.383], [4.071, 10.524, 19.383], [2.362, 12.292, 19.383], [0.652, 14.061, 19.383], [1.792, 1.68, 19.383], [4.261, 14.061, 19.383], [5.4, 1.68, 19.383], [-0.012, 1.68, 21.163], [3.596, 1.68, 21.163], [1.887, 3.449, 21.163], [0.178, 5.218, 21.163], [5.495, 3.449, 21.163], [3.786, 5.218, 21.163], [2.077, 6.986, 21.163], [0.368, 8.755, 21.163], [-1.342, 10.524, 21.163], [5.685, 6.986, 21.163], [3.976, 8.755, 21.163], [2.267, 10.524, 21.163], [0.557, 12.292, 21.163], [-1.152, 14.061, 21.163], [4.166, 12.292, 21.163], [2.456, 14.061, 21.163]]}, "structure_relaxed_by_DFT": {"cell_angstrom": [[7.217, 0.0, 0.0], [-2.849, 14.149, 0.0], [0.0, 0.0, 26.663]], "elements": ["Ta", "Ta", "Ta", "Ta", "Ta", "Ta", "N", "N", "N", "N", "Ta", "Ta", "Ta", "Ta", "Ta", "Ta", "N", "N", "Ta", "Ta", "Ta", "Ta", "Ta", "Ta", "N", "N", "N", "N", "Ta", "Ta", "Ta", "Ta", "Ta", "Ta", "N", "N", "Ta", "Ta", "Ta", "Ta", "Ta", "Ta", "N", "N", "N", "N", "Ta", "Ta", "Ta", "Ta", "Ta", "Ta", "N", "N", "Ta", "Ta", "Ta", "Ta", "Ta", "Ta", "N", "N", "N", "N", "Ta", "Ta", "Ta", "Ta", "Ta", "Ta", "N", "N", "Cu", "Cu", "Cu", "Cu", "Cu", "Cu", "Cu", "Cu", "Cu", "Cu", "Cu", "Cu", "Cu", "Cu", "Cu", "Cu", "Cu", "Cu", "Cu", "Cu", "Cu", "Cu", "Cu", "Cu", "Cu", "Cu", "Cu", "Cu", "Cu", "Cu", "Cu", "Cu", "Cu", "Cu", "Cu", "Cu", "Cu", "Cu", "Cu", "Cu", "Cu", "Cu", "Cu", "Cu", "Cu", "Cu", "Cu", "Cu", "Cu", "Cu", "Cu", "Cu", "Cu", "Cu", "Cu", "Cu", "Cu", "Cu", "Cu", "Cu", "Cu", "Cu", "Cu", "Cu"], "positions_angstrom": [[-0.876, 12.677, 13.537], [0.464, 5.426, 13.514], [4.5, 10.327, 13.567], [5.767, 3.181, 13.591], [2.366, 7.703, 13.529], [3.796, 0.903, 13.601], [4.195, 12.375, 13.391], [5.577, 5.28, 13.469], [0.297, 7.565, 13.448], [1.698, 0.613, 13.431], [0.074, 9.695, 13.291], [1.506, 2.73, 13.284], [2.029, 12.154, 13.321], [3.478, 5.116, 13.295], [5.416, 7.387, 13.292], [6.834, 0.332, 13.254], [3.9, 8.634, 12.396], [5.331, 1.558, 12.298], [2.408, 9.85, 11.343], [3.829, 2.791, 11.298], [4.319, 12.227, 11.252], [5.746, 5.137, 11.258], [0.45, 7.496, 11.249], [1.896, 0.449, 11.254], [0.273, 9.645, 11.163], [1.692, 2.591, 11.162], [2.18, 11.979, 11.179], [3.602, 4.918, 11.168], [1.974, 14.134, 10.958], [3.42, 7.07, 10.946], [-1.886, 9.412, 10.96], [-0.454, 2.349, 10.943], [0.062, 11.76, 10.943], [1.496, 4.702, 10.925], [-1.404, 12.974, 9.95], [0.013, 5.892, 9.947], [5.746, 7.113, 8.975], [7.17, 0.038, 8.975], [0.46, 9.472, 8.974], [1.884, 2.397, 8.974], [2.39, 11.829, 8.974], [3.814, 4.754, 8.974], [2.184, 13.968, 8.788], [3.608, 6.893, 8.788], [-1.678, 9.251, 8.788], [-0.253, 2.177, 8.788], [-1.838, 11.378, 8.619], [-0.414, 4.303, 8.619], [0.067, 13.706, 8.619], [1.492, 6.631, 8.619], [3.411, 9.024, 8.574], [4.836, 1.95, 8.574], [1.892, 10.266, 7.622], [3.317, 3.191, 7.622], [0.38, 11.506, 6.736], [1.805, 4.431, 6.736], [2.372, 13.814, 6.606], [3.796, 6.739, 6.606], [-1.487, 9.098, 6.606], [-0.062, 2.023, 6.606], [-1.685, 11.241, 6.297], [-0.261, 4.166, 6.297], [0.232, 13.583, 6.298], [1.656, 6.509, 6.298], [1.37, 8.58, 6.499], [2.795, 1.505, 6.499], [3.445, 11.113, 6.504], [4.869, 4.039, 6.504], [-1.95, 13.413, 6.347], [-0.525, 6.339, 6.347], [5.266, 7.505, 5.5], [6.69, 0.43, 5.5], [0.234, 3.42, 15.605], [3.604, 3.226, 15.353], [2.083, 5.234, 15.565], [0.285, 7.098, 15.646], [5.567, 5.229, 15.581], [3.902, 7.117, 15.58], [2.102, 8.969, 15.713], [0.584, 10.914, 15.471], [-1.408, 12.13, 15.95], [-1.439, 8.92, 15.584], [3.978, 10.473, 16.014], [2.523, 12.316, 15.904], [0.612, 13.68, 15.723], [1.826, 1.478, 15.687], [4.306, 14.0, 15.889], [5.458, 1.499, 15.594], [0.014, 1.713, 17.485], [3.612, 1.641, 17.407], [1.948, 3.439, 17.43], [0.182, 5.196, 17.403], [5.471, 3.419, 17.35], [3.809, 5.206, 17.404], [2.066, 6.966, 17.423], [0.365, 8.762, 17.461], [-1.329, 10.433, 17.574], [5.708, 6.986, 17.414], [3.95, 8.662, 17.542], [2.199, 10.5, 17.596], [0.545, 12.228, 17.601], [-1.115, 14.033, 17.546], [4.161, 12.274, 17.663], [2.451, 14.076, 17.554], [0.082, 3.424, 19.28], [3.691, 3.424, 19.28], [1.981, 5.193, 19.28], [0.272, 6.961, 19.28], [5.59, 5.193, 19.28], [3.88, 6.961, 19.28], [2.171, 8.73, 19.28], [0.462, 10.499, 19.28], [-1.247, 12.267, 19.28], [-1.437, 8.73, 19.28], [4.07, 10.499, 19.28], [2.361, 12.267, 19.28], [0.652, 14.036, 19.28], [1.792, 1.655, 19.28], [4.26, 14.036, 19.28], [5.4, 1.655, 19.28], [-0.013, 1.655, 21.06], [3.596, 1.655, 21.06], [1.886, 3.424, 21.06], [0.177, 5.193, 21.06], [5.495, 3.424, 21.06], [3.786, 5.193, 21.06], [2.076, 6.961, 21.06], [0.367, 8.73, 21.06], [-1.342, 10.499, 21.06], [5.685, 6.961, 21.06], [3.975, 8.73, 21.06], [2.266, 10.499, 21.06], [0.557, 12.267, 21.06], [-1.152, 14.036, 21.06], [4.165, 12.267, 21.06], [2.456, 14.036, 21.06]]}, "run_times": ["search of a film's placings with PET-MAD (136 atoms): 172 s on 16 vCPUs (AMD EPYC).", "r²SCAN+rVV10 relaxation of a slab, 5 runs (64 to 136 atoms): 32 to 564 s each on 16 vCPUs (AMD EPYC)."]}